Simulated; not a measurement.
{"formula": "SiS2", "space_group": "P2_1/c", "property": "electric field gradients and quadrupole couplings", "method": {"name": "r²SCAN+rVV10", "program": "dft", "known_error": "In our tests on 74 crystals, 83 quadrupole couplings of various elements lay typically 10% from the measured ones, and within 25% four times in five, though small ones can be far off."}, "notes": ["The gradients are for atoms at rest. Vzz is the tensor's principal value of largest size. A coupling is the size of eQVzz/h, for the isotope's tabulated quadrupole moment Q (Stone, IAEA, INDC(NDS)-0833, 2021). A site's number counts its element's sites in the structure's order.", "The remaining notes are on the crystal's structure and ground state.", "A crystal with this formula and space group has been made, but this one began from another, predicted structure, and needn't have the same arrangement of atoms.", "The gap in r²SCAN+rVV10 is typically 20 to 30% too narrow, by our tests."], "structure": {"cell": {"a": 6.526, "b": 15.585, "c": 11.505, "beta": 90.95}, "sites": [["Si", "4e", 0.1611, 0.1574, 0.2836], ["Si", "4e", 0.1665, 0.5064, 0.2888], ["Si", "4e", 0.3351, 0.1485, 0.7246], ["Si", "4e", 0.3371, 0.6959, 0.219], ["S", "4e", 0.0869, 0.6765, 0.1001], ["S", "4e", 0.1551, 0.032, 0.2091], ["S", "4e", 0.1663, 0.2479, 0.1458], ["S", "4e", 0.223, 0.1064, 0.8891], ["S", "4e", 0.2808, 0.0353, 0.6247], ["S", "4e", 0.3306, 0.6124, 0.3655], ["S", "4e", 0.3439, 0.6752, 0.7807], ["S", "4e", 0.4182, 0.1716, 0.3984]], "relaxed_in": "r²SCAN+rVV10", "starting_structure": "a guess, made by putting other elements into another crystal's structure, and relaxing or resizing it with learned potentials"}, "values": {"sites": {"Si1": {"Vzz_1e21_V_per_m2": 0.61, "asymmetry": 0.51}, "Si2": {"Vzz_1e21_V_per_m2": -0.51, "asymmetry": 0.45}, "Si3": {"Vzz_1e21_V_per_m2": -0.51, "asymmetry": 0.61}, "Si4": {"Vzz_1e21_V_per_m2": 0.88, "asymmetry": 0.38}, "S1": {"Vzz_1e21_V_per_m2": -13.9, "asymmetry": 0.6, "Vzz_axis": "at 89° to its shortest bond (to Si)", "isotope": "33S", "quadrupole_coupling_size_MHz": 23.3, "highest_NQR_line_MHz": 12.3}, "S2": {"Vzz_1e21_V_per_m2": -14.4, "asymmetry": 0.62, "Vzz_axis": "at 89° to its shortest bond (to Si)", "isotope": "33S", "quadrupole_coupling_size_MHz": 24.2, "highest_NQR_line_MHz": 12.9}, "S3": {"Vzz_1e21_V_per_m2": -13.9, "asymmetry": 0.65, "Vzz_axis": "at 90° to its shortest bond (to Si)", "isotope": "33S", "quadrupole_coupling_size_MHz": 23.3, "highest_NQR_line_MHz": 12.4}, "S4": {"Vzz_1e21_V_per_m2": -13.5, "asymmetry": 0.61, "Vzz_axis": "at 90° to its shortest bond (to Si)", "isotope": "33S", "quadrupole_coupling_size_MHz": 22.6, "highest_NQR_line_MHz": 12.0}, "S5": {"Vzz_1e21_V_per_m2": -13.3, "asymmetry": 0.61, "Vzz_axis": "at 90° to its shortest bond (to Si)", "isotope": "33S", "quadrupole_coupling_size_MHz": 22.4, "highest_NQR_line_MHz": 11.9}, "S6": {"Vzz_1e21_V_per_m2": -14.2, "asymmetry": 0.57, "Vzz_axis": "at 89° to its shortest bond (to Si)", "isotope": "33S", "quadrupole_coupling_size_MHz": 23.8, "highest_NQR_line_MHz": 12.5}, "S7": {"Vzz_1e21_V_per_m2": -14.5, "asymmetry": 0.64, "Vzz_axis": "at 89° to its shortest bond (to Si)", "isotope": "33S", "quadrupole_coupling_size_MHz": 24.3, "highest_NQR_line_MHz": 12.9}, "S8": {"Vzz_1e21_V_per_m2": -13.8, "asymmetry": 0.62, "Vzz_axis": "at 89° to its shortest bond (to Si)", "isotope": "33S", "quadrupole_coupling_size_MHz": 23.1, "highest_NQR_line_MHz": 12.3}}}, "ground_state": {"method": "r²SCAN+rVV10", "program": "dft", "energy_above_hull_meV_per_atom": 0, "magnetic_order": "none"}, "notes_on_the_results": {"notes": ["By Löwdin's projections, S2's p orbital along the axis of Vzz holds 1.79 electrons, and the two across it 1.38 each on average; S6's p orbital along the axis of Vzz holds 1.78 electrons, and the two across it 1.39 each on average; S7's p orbital along the axis of Vzz holds 1.79 electrons, and the two across it 1.38 each on average. These counts move charge from anions to cations, so they compare only between sites with like neighbours, and to about 0.03 electron. In our tests such counts followed large changes of a gradient, but not always those of about 10%."]}, "run_times": {"this_property": ["r²SCAN+rVV10 single point with electric field gradients (48 atoms, 36 k-points): 27 s on 16 vCPUs (AMD EPYC).", "r²SCAN+rVV10 single point (48 atoms, 36 k-points): 39 s on 16 vCPUs (AMD EPYC).", "Together these used 18 vCPU-minutes."]}}